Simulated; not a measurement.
{"pair": "Ne–S", "atomic_numbers": [10, 16], "series": ["Short-range repulsion between Ne and another atom", "Short-range repulsion between S and another atom"], "about": "The energy of two neutral atoms as they're pushed together, over that of the separate atoms in the same method. It sets how an ion scatters and slows in plasma etching, sputtering and implantation. Each value is that of the lowest electronic state found with the nuclei at rest. A real collision can be too fast to stay in that state, and can eject electrons, and in a solid the neighbours change the last few eV.", "method": "All-electron calculations in PySCF, spin-unrestricted, with scalar relativity (spin-free X2C), Gaussian nuclei, density fitting and no spin–orbit coupling. The basis is Dyall's uncontracted all-electron triple-zeta one, to which we added even-tempered diffuse functions, and d and f functions in its gaps. It has no counterpoise correction. Of the functionals, r²SCAN is the main one, and only ωB97M-V has a term for dispersion.", "search": "At each distance r²SCAN searched the spins and the numbers of filled σ, π, δ and φ orbitals, in the like double-zeta basis, with real orbitals and the symmetry C2v. It moved one electron at a time, tried the neighbouring distances' configurations and orbitals, and tried opposite spins on the two atoms. The other methods ranked up to twelve of its configurations within 2 eV of its lowest, in that basis. Its own lowest few and each of theirs were then run in the triple-zeta basis, where each method gives its lowest. They all start from r²SCAN's orbitals, so they can miss a state that it puts higher or lacks, as where Hartree–Fock would part the two spins further, or slide into another of the same symmetry. No solution's stability was tested, so one may be a saddle point, and too high. For each free atom, up to eight within 2 eV were run in every method. A d-block atom was also run from every high-spin filling of its s and d orbitals, and of their hybrids. Under about 100 eV, Hartree–Fock then made a like search of its own for the pair, and gives the lower of its two results. MP2 and CCSD(T) weren't run on that search's states.", "correlated_methods": "CCSD(T) is unrestricted MP2 in the triple-zeta basis, plus the difference between CCSD(T) and MP2 in the double-zeta one, without its highest empty orbitals. For the pair it's the lowest over the configurations that are lowest in r²SCAN, ωB97M-V or MP2. A run with an amplitude over 0.6 has broken down, and isn't counted, for the pair or for an atom. CCSD(T) also needs the same Hartree–Fock determinant in both bases. So under 100 eV it isn't given where a jump in the difference between their MP2 correlation energies suggests otherwise, as at about 0.2% of points. MP2 and CCSD(T) correlate all 26 electrons.", "formulas": "ZBL, Kr–C and Molière aren't calculations of this pair. They're the general screened Coulomb formulas that simulators of sputtering and implantation use, with the last two on Firsov's screening length, as in SDTrimSP's manual (Mutzke et al., report IPP 2019-02).", "numerical_checks": "A sample of 89 pairs was searched again, about twice as widely. Atoms with open d shells are the hardest to search, and there is one such atom in 39 of those pairs, and two in 14. Of the sample's 1845 distances, the second search was over 0.05 eV lower at 5 (at worst by 0.08 eV, for Mg–La at 2.2 Å, or 4% of its energy of 2.11 eV), and the first at 4 (at worst by 0.12 eV, for Br–Zr at 2 Å, or 7.1% of its energy of -1.67 eV). At 24 test geometries of 12 pairs, a much finer grid, exact integrals on the same density, and dropping fewer nearly dependent functions each moved r²SCAN's repulsion by at most 0.004 eV, and at most 0.7%.", "lab_check": "This sort of pair hasn't been checked against measurements, which we have only for pairs of noble gases. Pairs of noble gases missed our check against 26 curves of 14 pairs, which were fitted to the scattering of fast beams between 1954 and 1974, and mostly come from one review (Leonas, Sov. Phys. Usp. 15, 266 (1973)). At the middles of those curves, from 0.4 to 78 eV, r²SCAN's closest approach is off by a mean 5.4% (the mark was 5%, the signed mean is +3.7% and the worst 13%), CCSD(T)'s by 5.4% and the ZBL formula's by 9.7%. In its changes between pairs, of a mean 0.61 Å, r²SCAN is off by 21% (the mark was a third), with the right sign in 219 of the 222 over 0.1 Å.", "free_atoms_in_r²SCAN": {"Ne": {"spin": 0, "highest_filled_level_eV": -13.97}, "S": {"spin": 2, "highest_filled_level_eV": -6.39}}, "energies_eV": [{"distance_Å": 0.1, "r²SCAN": 11831.0, "LDA": 11819.4, "PBE0": 11830.2, "ωB97M-V": 11833.6, "Hartree–Fock": 11841.9, "MP2": 11832.5, "CCSD(T)": 11834.1, "ZBL": 11363.5, "Kr–C": 11804.0, "Molière": 11268.4}, {"distance_Å": 0.125, "r²SCAN": 8307.5, "LDA": 8295.4, "PBE0": 8306.5, "ωB97M-V": 8309.7, "Hartree–Fock": 8317.9, "MP2": 8309.2, "CCSD(T)": 8310.7, "ZBL": 7906.0, "Kr–C": 8239.8, "Molière": 7881.4}, {"distance_Å": 0.15, "r²SCAN": 6133.4, "LDA": 6121.5, "PBE0": 6132.5, "ωB97M-V": 6135.3, "Hartree–Fock": 6143.0, "MP2": 6135.5, "CCSD(T)": 6136.4, "ZBL": 5773.3, "Kr–C": 6044.7, "Molière": 5790.1}, {"distance_Å": 0.2, "r²SCAN": 3631.8, "LDA": 3621.7, "PBE0": 3630.8, "ωB97M-V": 3633.1, "Hartree–Fock": 3639.2, "MP2": 3633.4, "CCSD(T)": 3634.1, "ZBL": 3380.3, "Kr–C": 3587.6, "Molière": 3449.7}, {"distance_Å": 0.25, "r²SCAN": 2289.4, "LDA": 2281.2, "PBE0": 2288.4, "ωB97M-V": 2290.2, "Hartree–Fock": 2294.3, "MP2": 2290.0, "CCSD(T)": 2290.4, "ZBL": 2146.1, "Kr–C": 2318.4, "Molière": 2248.9}, {"distance_Å": 0.3, "r²SCAN": 1517.7, "LDA": 1510.7, "PBE0": 1516.9, "ωB97M-V": 1518.4, "Hartree–Fock": 1521.3, "MP2": 1518.0, "CCSD(T)": 1518.2, "ZBL": 1437.9, "Kr–C": 1583.5, "Molière": 1559.6}, {"distance_Å": 0.35, "r²SCAN": 1055.7, "LDA": 1049.5, "PBE0": 1054.9, "ωB97M-V": 1056.4, "Hartree–Fock": 1058.5, "MP2": 1056.0, "CCSD(T)": 1056.1, "ZBL": 1002.2, "Kr–C": 1124.3, "Molière": 1131.3}, {"distance_Å": 0.4, "r²SCAN": 768.1, "LDA": 762.4, "PBE0": 767.2, "ωB97M-V": 768.5, "Hartree–Fock": 770.4, "MP2": 768.2, "CCSD(T)": 768.4, "ZBL": 720.4, "Kr–C": 821.7, "Molière": 848.7}, {"distance_Å": 0.45, "r²SCAN": 581.5, "LDA": 576.4, "PBE0": 580.7, "ωB97M-V": 581.8, "Hartree–Fock": 583.8, "MP2": 581.8, "CCSD(T)": 581.9, "ZBL": 530.8, "Kr–C": 614.3, "Molière": 653.1}, {"distance_Å": 0.5, "r²SCAN": 453.0, "LDA": 448.0, "PBE0": 452.5, "ωB97M-V": 453.1, "Hartree–Fock": 456.5, "MP2": 454.0, "CCSD(T)": 453.8, "ZBL": 399.2, "Kr–C": 467.7, "Molière": 512.6}, {"distance_Å": 0.6, "r²SCAN": 264.3, "LDA": 260.9, "PBE0": 263.8, "ωB97M-V": 264.1, "Hartree–Fock": 266.3, "MP2": 264.3, "CCSD(T)": 264.4, "ZBL": 237.3, "Kr–C": 283.3, "Molière": 329.4}, {"distance_Å": 0.7, "r²SCAN": 150.0, "LDA": 147.6, "PBE0": 149.8, "ωB97M-V": 149.9, "Hartree–Fock": 151.2, "MP2": 150.0, "CCSD(T)": 150.0, "ZBL": 148.4, "Kr–C": 179.8, "Molière": 220.2}, {"distance_Å": 0.8, "r²SCAN": 87.24, "LDA": 85.36, "PBE0": 87.1, "ωB97M-V": 87.17, "Hartree–Fock": 88.2, "MP2": 87.22, "CCSD(T)": 87.23, "ZBL": 96.37, "Kr–C": 118.3, "Molière": 151.0}, {"distance_Å": 0.9, "r²SCAN": 52.28, "LDA": 50.7, "PBE0": 52.19, "ωB97M-V": 52.19, "Hartree–Fock": 53.2, "MP2": 52.32, "CCSD(T)": 52.32, "ZBL": 64.47, "Kr–C": 80.08, "Molière": 105.5}, {"distance_Å": 1.0, "r²SCAN": 32.27, "LDA": 30.86, "PBE0": 32.2, "ωB97M-V": 32.14, "Hartree–Fock": 33.2, "MP2": 32.33, "CCSD(T)": 32.33, "ZBL": 44.15, "Kr–C": 55.51, "Molière": 74.78}, {"distance_Å": 1.1, "r²SCAN": 20.49, "LDA": 19.2, "PBE0": 20.42, "ωB97M-V": 20.32, "Hartree–Fock": 21.44, "MP2": 20.57, "CCSD(T)": 20.57, "ZBL": 30.82, "Kr–C": 39.22, "Molière": 53.55}, {"distance_Å": 1.2, "r²SCAN": 13.4, "LDA": 12.2, "PBE0": 13.31, "ωB97M-V": 13.17, "Hartree–Fock": 14.37, "MP2": 13.47, "CCSD(T)": 13.47, "ZBL": 21.87, "Kr–C": 28.14, "Molière": 38.68}, {"distance_Å": 1.3, "r²SCAN": 9.036, "LDA": 7.917, "PBE0": 8.947, "ωB97M-V": 8.77, "Hartree–Fock": 10.02, "MP2": 9.112, "CCSD(T)": 9.094, "ZBL": 15.74, "Kr–C": 20.45, "Molière": 28.14}, {"distance_Å": 1.4, "r²SCAN": 6.311, "LDA": 5.261, "PBE0": 6.225, "ωB97M-V": 6.013, "Hartree–Fock": 7.312, "MP2": 6.387, "CCSD(T)": 6.353, "ZBL": 11.48, "Kr–C": 15.01, "Molière": 20.6}, {"distance_Å": 1.5, "r²SCAN": 4.593, "LDA": 3.606, "PBE0": 4.512, "ωB97M-V": 4.267, "Hartree–Fock": 5.589, "MP2": 4.666, "CCSD(T)": 4.61, "ZBL": 8.47, "Kr–C": 11.12, "Molière": 15.15}, {"distance_Å": 1.6, "r²SCAN": 3.509, "LDA": 2.578, "PBE0": 3.43, "ωB97M-V": 3.157, "Hartree–Fock": 4.475, "MP2": 3.573, "CCSD(T)": 3.489, "ZBL": 6.317, "Kr–C": 8.289, "Molière": 11.2}, {"distance_Å": 1.8, "r²SCAN": 2.41, "LDA": 1.587, "PBE0": 2.333, "ωB97M-V": 2.01, "Hartree–Fock": 2.971, "MP2": 2.438, "CCSD(T)": 2.289, "ZBL": 3.619, "Kr–C": 4.689, "Molière": 6.185}, {"distance_Å": 2.0, "r²SCAN": 1.181, "LDA": 0.834, "PBE0": 1.209, "ωB97M-V": 1.223, "Hartree–Fock": 1.56, "MP2": 1.315, "CCSD(T)": 1.311, "ZBL": 2.148, "Kr–C": 2.698, "Molière": 3.459}, {"distance_Å": 2.2, "r²SCAN": 0.555, "LDA": 0.318, "PBE0": 0.586, "ωB97M-V": 0.586, "Hartree–Fock": 0.801, "MP2": 0.642, "CCSD(T)": 0.636, "ZBL": 1.315, "Kr–C": 1.572, "Molière": 1.954}, {"distance_Å": 2.4, "r²SCAN": 0.247, "LDA": 0.091, "PBE0": 0.276, "ωB97M-V": 0.268, "Hartree–Fock": 0.405, "MP2": 0.302, "CCSD(T)": 0.296, "ZBL": 0.826, "Kr–C": 0.926, "Molière": 1.113}, {"distance_Å": 2.6, "r²SCAN": 0.1, "LDA": -0.001, "PBE0": 0.124, "ωB97M-V": 0.115, "Hartree–Fock": 0.202, "MP2": 0.135, "CCSD(T)": 0.13, "ZBL": 0.53, "Kr–C": 0.549, "Molière": 0.638}, {"distance_Å": 2.8, "r²SCAN": 0.034, "LDA": -0.031, "PBE0": 0.052, "ωB97M-V": 0.044, "Hartree–Fock": 0.1, "MP2": 0.055, "CCSD(T)": 0.051, "ZBL": 0.347, "Kr–C": 0.328, "Molière": 0.368}], "closest_approach": {"about": "The turning point of a head-on collision with that energy in the centre-of-mass frame, by interpolating each method's energies.", "values": [{"energy_eV": 1, "distance_Å": {"r²SCAN": 2.045, "LDA": 1.95, "PBE0": 2.054, "ωB97M-V": 2.061, "Hartree–Fock": 2.134, "MP2": 2.079, "CCSD(T)": 2.079, "ZBL": 2.316, "Kr–C": 2.371, "Molière": 2.438}, "formulas'_errors_in_%_of_r²SCAN's_distance": {"ZBL": 13.3, "Kr–C": 15.9, "Molière": 19.2}, "of_the_methods_but_Hartree–Fock": {"spread_in_%_of_r²SCAN's_distance": 6.3, "against_ZBL": "all stop the atoms closer together"}}, {"energy_eV": 3, "distance_Å": {"r²SCAN": 1.684, "LDA": 1.552, "PBE0": 1.668, "ωB97M-V": 1.62, "Hartree–Fock": 1.796, "MP2": 1.692, "CCSD(T)": 1.669, "ZBL": 1.87, "Kr–C": 1.961, "Molière": 2.05}, "formulas'_errors_in_%_of_r²SCAN's_distance": {"ZBL": 11.1, "Kr–C": 16.4, "Molière": 21.7}, "of_the_methods_but_Hartree–Fock": {"spread_in_%_of_r²SCAN's_distance": 8.3, "against_ZBL": "all stop the atoms closer together"}}, {"energy_eV": 10, "distance_Å": {"r²SCAN": 1.273, "LDA": 1.245, "PBE0": 1.271, "ωB97M-V": 1.267, "Hartree–Fock": 1.301, "MP2": 1.275, "CCSD(T)": 1.275, "ZBL": 1.445, "Kr–C": 1.536, "Molière": 1.638}, "formulas'_errors_in_%_of_r²SCAN's_distance": {"ZBL": 13.5, "Kr–C": 20.6, "Molière": 28.6}, "of_the_methods_but_Hartree–Fock": {"spread_in_%_of_r²SCAN's_distance": 2.4, "against_ZBL": "all stop the atoms closer together"}}, {"energy_eV": 30, "distance_Å": {"r²SCAN": 1.016, "LDA": 1.006, "PBE0": 1.015, "ωB97M-V": 1.015, "Hartree–Fock": 1.023, "MP2": 1.016, "CCSD(T)": 1.016, "ZBL": 1.108, "Kr–C": 1.18, "Molière": 1.28}, "formulas'_errors_in_%_of_r²SCAN's_distance": {"ZBL": 9.1, "Kr–C": 16.2, "Molière": 26.0}, "of_the_methods_but_Hartree–Fock": {"spread_in_%_of_r²SCAN's_distance": 1.0, "against_ZBL": "all stop the atoms closer together"}}, {"energy_eV": 100, "distance_Å": {"r²SCAN": 0.774, "LDA": 0.771, "PBE0": 0.774, "ωB97M-V": 0.774, "Hartree–Fock": 0.776, "MP2": 0.774, "CCSD(T)": 0.774, "ZBL": 0.791, "Kr–C": 0.842, "Molière": 0.915}, "formulas'_errors_in_%_of_r²SCAN's_distance": {"ZBL": 2.2, "Kr–C": 8.8, "Molière": 18.2}, "of_the_methods_but_Hartree–Fock": {"spread_in_%_of_r²SCAN's_distance": 0.5, "against_ZBL": "all stop the atoms closer together"}}, {"energy_eV": 300, "distance_Å": {"r²SCAN": 0.577, "LDA": 0.575, "PBE0": 0.576, "ωB97M-V": 0.577, "Hartree–Fock": 0.578, "MP2": 0.577, "CCSD(T)": 0.577, "ZBL": 0.554, "Kr–C": 0.588, "Molière": 0.622}, "formulas'_errors_in_%_of_r²SCAN's_distance": {"ZBL": -4.0, "Kr–C": 1.9, "Molière": 7.9}, "of_the_methods_but_Hartree–Fock": {"spread_in_%_of_r²SCAN's_distance": 0.4, "against_ZBL": "all stop the atoms farther apart"}}, {"energy_eV": 1000, "distance_Å": {"r²SCAN": 0.3581, "LDA": 0.3572, "PBE0": 0.358, "ωB97M-V": 0.3582, "Hartree–Fock": 0.3585, "MP2": 0.3581, "CCSD(T)": 0.3581, "ZBL": 0.3503, "Kr–C": 0.3682, "Molière": 0.3708}, "formulas'_errors_in_%_of_r²SCAN's_distance": {"ZBL": -2.2, "Kr–C": 2.8, "Molière": 3.6}, "of_the_methods_but_Hartree–Fock": {"spread_in_%_of_r²SCAN's_distance": 0.3, "against_ZBL": "all stop the atoms farther apart"}}, {"energy_eV": 3000, "distance_Å": {"r²SCAN": 0.22, "LDA": 0.2197, "PBE0": 0.22, "ωB97M-V": 0.2201, "Hartree–Fock": 0.2202, "MP2": 0.2201, "CCSD(T)": 0.2201, "ZBL": 0.2125, "Kr–C": 0.2196, "Molière": 0.2154}, "formulas'_errors_in_%_of_r²SCAN's_distance": {"ZBL": -3.4, "Kr–C": -0.2, "Molière": -2.1}, "of_the_methods_but_Hartree–Fock": {"spread_in_%_of_r²SCAN's_distance": 0.2, "against_ZBL": "all stop the atoms farther apart"}}]}, "momentum_transfer_cross_section": {"about": "The classical scattering integral of 1 − cos θ over the impact area, at that energy in the centre-of-mass frame, by our own quadrature. A calculated curve counts only where it's positive, so the pair's attraction is left out. The nuclear stopping is the energy that the moving atom loses to one at rest, integrated over the impact area, and so is that area times half its loss in a head-on collision. It's for the elements' mean masses, and leaves out electronic stopping.", "values": [{"energy_eV": 100, "area_Å²": {"r²SCAN": 2.22, "LDA": 2.2, "PBE0": 2.22, "ωB97M-V": 2.22, "Hartree–Fock": 2.23, "MP2": 2.22, "CCSD(T)": 2.22, "ZBL": 2.45, "Kr–C": 2.79, "Molière": 3.31}, "formulas'_errors_in_%_of_r²SCAN's_area": {"ZBL": 10.5, "Kr–C": 25.5, "Molière": 49.0}, "nuclear_stopping": {"Ne on S": {"energy_in_the_laboratory_eV": 163, "eV_Å²": {"r²SCAN": 171.0, "ZBL": 189.0}}, "S on Ne": {"energy_in_the_laboratory_eV": 259, "eV_Å²": {"r²SCAN": 272.0, "ZBL": 301.0}}}}, {"energy_eV": 300, "area_Å²": {"r²SCAN": 1.29, "LDA": 1.29, "PBE0": 1.29, "ωB97M-V": 1.29, "Hartree–Fock": 1.3, "MP2": 1.29, "CCSD(T)": 1.29, "ZBL": 1.25, "Kr–C": 1.42, "Molière": 1.64}, "formulas'_errors_in_%_of_r²SCAN's_area": {"ZBL": -3.1, "Kr–C": 9.7, "Molière": 27.0}, "nuclear_stopping": {"Ne on S": {"energy_in_the_laboratory_eV": 489, "eV_Å²": {"r²SCAN": 300.0, "ZBL": 291.0}}, "S on Ne": {"energy_in_the_laboratory_eV": 777, "eV_Å²": {"r²SCAN": 476.0, "ZBL": 462.0}}}}, {"energy_eV": 1000, "area_Å²": {"r²SCAN": 0.575, "LDA": 0.571, "PBE0": 0.574, "ωB97M-V": 0.575, "Hartree–Fock": 0.576, "MP2": 0.575, "CCSD(T)": 0.575, "ZBL": 0.535, "Kr–C": 0.598, "Molière": 0.637}, "formulas'_errors_in_%_of_r²SCAN's_area": {"ZBL": -7.0, "Kr–C": 4.0, "Molière": 10.8}, "nuclear_stopping": {"Ne on S": {"energy_in_the_laboratory_eV": 1629, "eV_Å²": {"r²SCAN": 444.0, "ZBL": 413.0}}, "S on Ne": {"energy_in_the_laboratory_eV": 2589, "eV_Å²": {"r²SCAN": 705.0, "ZBL": 656.0}}}}, {"energy_eV": 3000, "area_Å²": {"r²SCAN": 0.228, "LDA": 0.227, "PBE0": 0.228, "ωB97M-V": 0.228, "Hartree–Fock": 0.228, "MP2": 0.228, "CCSD(T)": 0.228, "ZBL": 0.214, "Kr–C": 0.233, "Molière": 0.231}, "formulas'_errors_in_%_of_r²SCAN's_area": {"ZBL": -5.9, "Kr–C": 2.4, "Molière": 1.4}, "nuclear_stopping": {"Ne on S": {"energy_in_the_laboratory_eV": 4888, "eV_Å²": {"r²SCAN": 528.0, "ZBL": 497.0}}, "S on Ne": {"energy_in_the_laboratory_eV": 7766, "eV_Å²": {"r²SCAN": 838.0, "ZBL": 789.0}}}}]}, "electronic_states": {"about": "In r²SCAN. The screening is the energy as a share of the bare nuclei's repulsion. The spin is the excess of electrons with one spin over those with the other, or 2S. Where S² is well over S(S + 1), the determinant mixes several spin states, and its spin needn't be the true ground state's. Other methods' spins are given where their lowest configuration's differs. A dipole is positive if the second atom's end is. The next configuration's energy is over the lowest's, and is given only where one that was run lies within 1 eV. It has to differ in its numbers of σ, π, δ or φ electrons, or of doubly filled orbitals.", "values": [{"distance_Å": 0.1, "screening": 0.514, "electrons": "13 σ, 12 π, 1 δ", "spin": 2, "S²": 2.0, "highest_filled_level_eV": -2.81, "dipole_D": 3.41, "starts_tried": 16}, {"distance_Å": 0.125, "screening": 0.451, "electrons": "13 σ, 12 π, 1 δ", "spin": 2, "S²": 2.0, "highest_filled_level_eV": -1.91, "dipole_D": 2.76, "starts_tried": 17}, {"distance_Å": 0.15, "screening": 0.399, "electrons": "13 σ, 12 π, 1 δ", "spin": 2, "S²": 2.0, "highest_filled_level_eV": -1.55, "dipole_D": 2.23, "spin_in_other_methods": {"PBE0": 0, "ωB97M-V": 0, "Hartree–Fock": 0, "MP2": 0, "CCSD(T)": 0}, "next_configuration_eV": 0.47, "starts_tried": 12}, {"distance_Å": 0.2, "screening": 0.315, "electrons": "13 σ, 12 π, 1 δ", "spin": 2, "S²": 2.0, "highest_filled_level_eV": -1.69, "dipole_D": 1.59, "spin_in_other_methods": {"LDA": 0, "PBE0": 0, "ωB97M-V": 0, "Hartree–Fock": 0, "MP2": 0, "CCSD(T)": 0}, "next_configuration_eV": 0.01, "starts_tried": 10}, {"distance_Å": 0.25, "screening": 0.248, "electrons": "13 σ, 12 π, 1 δ", "spin": 2, "S²": 2.0, "highest_filled_level_eV": -2.17, "dipole_D": 1.31, "spin_in_other_methods": {"LDA": 0, "PBE0": 0, "ωB97M-V": 0, "Hartree–Fock": 0, "MP2": 0, "CCSD(T)": 0}, "next_configuration_eV": 0.21, "starts_tried": 12}, {"distance_Å": 0.3, "screening": 0.198, "electrons": "13 σ, 12 π, 1 δ", "spin": 2, "S²": 2.0, "highest_filled_level_eV": -2.57, "dipole_D": 1.26, "spin_in_other_methods": {"LDA": 0, "ωB97M-V": 0, "MP2": 0, "CCSD(T)": 0}, "next_configuration_eV": 0.49, "starts_tried": 13}, {"distance_Å": 0.35, "screening": 0.16, "electrons": "13 σ, 12 π, 1 δ", "spin": 2, "S²": 2.0, "highest_filled_level_eV": -2.79, "dipole_D": 1.28, "spin_in_other_methods": {"MP2": 0, "CCSD(T)": 0}, "next_configuration_eV": 0.69, "starts_tried": 13}, {"distance_Å": 0.4, "screening": 0.133, "electrons": "14 σ, 12 π", "spin": 2, "S²": 2.0, "highest_filled_level_eV": -3.79, "dipole_D": -0.42, "next_configuration_eV": 0.67, "starts_tried": 11}, {"distance_Å": 0.45, "screening": 0.114, "electrons": "14 σ, 12 π", "spin": 2, "S²": 2.0, "highest_filled_level_eV": -4.63, "dipole_D": -0.27, "starts_tried": 11}, {"distance_Å": 0.5, "screening": 0.0983, "electrons": "14 σ, 12 π", "spin": 0, "S²": 0.31, "highest_filled_level_eV": -5.08, "dipole_D": -1.53, "next_configuration_eV": 0.82, "starts_tried": 7}, {"distance_Å": 0.6, "screening": 0.0688, "electrons": "14 σ, 12 π", "spin": 0, "S²": 0.0, "highest_filled_level_eV": -5.5, "dipole_D": -4.23, "starts_tried": 8}, {"distance_Å": 0.7, "screening": 0.0456, "electrons": "14 σ, 12 π", "spin": 0, "S²": 0.0, "highest_filled_level_eV": -4.88, "dipole_D": -4.91, "starts_tried": 8}, {"distance_Å": 0.8, "screening": 0.0303, "electrons": "14 σ, 12 π", "spin": 0, "S²": 0.0, "highest_filled_level_eV": -4.66, "dipole_D": -5.2, "starts_tried": 7}, {"distance_Å": 0.9, "screening": 0.0204, "electrons": "14 σ, 12 π", "spin": 0, "S²": 0.0, "highest_filled_level_eV": -4.64, "dipole_D": -5.18, "starts_tried": 7}, {"distance_Å": 1.0, "screening": 0.014, "electrons": "14 σ, 12 π", "spin": 0, "S²": 0.0, "highest_filled_level_eV": -4.76, "dipole_D": -4.91, "starts_tried": 7}, {"distance_Å": 1.1, "screening": 0.00978, "electrons": "14 σ, 12 π", "spin": 0, "S²": 0.0, "highest_filled_level_eV": -4.96, "dipole_D": -4.52, "starts_tried": 7}, {"distance_Å": 1.2, "screening": 0.00698, "electrons": "14 σ, 12 π", "spin": 0, "S²": 0.0, "highest_filled_level_eV": -5.19, "dipole_D": -4.09, "starts_tried": 6}, {"distance_Å": 1.3, "screening": 0.0051, "electrons": "14 σ, 12 π", "spin": 0, "S²": 0.0, "highest_filled_level_eV": -5.42, "dipole_D": -3.65, "starts_tried": 7}, {"distance_Å": 1.4, "screening": 0.00383, "electrons": "14 σ, 12 π", "spin": 0, "S²": 0.0, "highest_filled_level_eV": -5.63, "dipole_D": -3.23, "starts_tried": 7}, {"distance_Å": 1.5, "screening": 0.00299, "electrons": "14 σ, 12 π", "spin": 0, "S²": 0.0, "highest_filled_level_eV": -5.81, "dipole_D": -2.83, "starts_tried": 7}, {"distance_Å": 1.6, "screening": 0.00244, "electrons": "14 σ, 12 π", "spin": 0, "S²": 0.0, "highest_filled_level_eV": -5.97, "dipole_D": -2.46, "starts_tried": 7}, {"distance_Å": 1.8, "screening": 0.00188, "electrons": "15 σ, 11 π", "spin": 2, "S²": 2.01, "highest_filled_level_eV": -5.84, "dipole_D": -1.76, "spin_in_other_methods": {"LDA": 0, "PBE0": 0, "ωB97M-V": 0, "MP2": 0, "CCSD(T)": 0}, "next_configuration_eV": 0.0, "starts_tried": 9}, {"distance_Å": 2.0, "screening": 0.00102, "electrons": "15 σ, 11 π", "spin": 2, "S²": 2.01, "highest_filled_level_eV": -6.01, "dipole_D": -1.15, "next_configuration_eV": 0.83, "starts_tried": 11}, {"distance_Å": 2.2, "screening": 0.00053, "electrons": "15 σ, 11 π", "spin": 2, "S²": 2.01, "highest_filled_level_eV": -6.15, "dipole_D": -0.72, "next_configuration_eV": 0.62, "starts_tried": 11}, {"distance_Å": 2.4, "screening": 0.000257, "electrons": "15 σ, 11 π", "spin": 2, "S²": 2.01, "highest_filled_level_eV": -6.24, "dipole_D": -0.44, "next_configuration_eV": 0.34, "starts_tried": 11}, {"distance_Å": 2.6, "screening": 0.000113, "electrons": "15 σ, 11 π", "spin": 2, "S²": 2.01, "highest_filled_level_eV": -6.3, "dipole_D": -0.26, "next_configuration_eV": 0.19, "starts_tried": 11}, {"distance_Å": 2.8, "screening": 4.13e-05, "electrons": "15 σ, 11 π", "spin": 2, "S²": 2.01, "highest_filled_level_eV": -6.34, "dipole_D": -0.15, "next_configuration_eV": 0.1, "starts_tried": 11}]}, "convergence_with_the_basis": [{"distance_Å": 0.2, "r²SCAN_eV": {"double_zeta": 3651.2, "triple_zeta": 3631.8, "quadruple_zeta": 3630.8}, "triple_over_quadruple_in_%": 0.0}, {"distance_Å": 0.6, "r²SCAN_eV": {"double_zeta": 266.4, "triple_zeta": 264.3, "quadruple_zeta": 264.1}, "triple_over_quadruple_in_%": 0.1}, {"distance_Å": 1.0, "r²SCAN_eV": {"double_zeta": 32.84, "triple_zeta": 32.27, "quadruple_zeta": 32.23}, "triple_over_quadruple_in_%": 0.1}, {"distance_Å": 1.6, "r²SCAN_eV": {"double_zeta": 3.575, "triple_zeta": 3.509, "quadruple_zeta": 3.506}, "triple_over_quadruple_in_%": 0.1}], "against_VASP": {"about": "How close VASP's PAW files can come. These are other runs than those above: r²SCAN without spin and with Fermi smearing of 0.3 eV, for the pair and its atoms, so that both codes treat spin and occupations alike. The values are free energies. VASP had its PBE-made files, a cubic box of 11 Å and the stated cutoff. Its error is against PySCF with all electrons, and includes those of its frozen cores, its overlapping spheres, its cutoff and its box, and that of PySCF's basis. The box's reached 3.5% in tests with Cs, at 3 eV. VASP's error is given as a percentage only where the all-electron repulsion is over 3 eV. A null is a run that didn't converge or finish, as VASP's may not where its spheres overlap far.", "values": [{"distance_Å": 0.6, "all_electrons_eV": 263.9, "VASP_eV": {"Ne and S at 400 eV": 203.5, "Ne_GW and S_h at 900 eV": 196.0}, "error_in_%": {"Ne and S at 400 eV": -22.9, "Ne_GW and S_h at 900 eV": -25.7}}, {"distance_Å": 0.7, "all_electrons_eV": 149.6, "VASP_eV": {"Ne and S at 400 eV": 115.2, "Ne_GW and S_h at 900 eV": 116.1}, "error_in_%": {"Ne and S at 400 eV": -23.0, "Ne_GW and S_h at 900 eV": -22.4}}, {"distance_Å": 0.8, "all_electrons_eV": 86.84, "VASP_eV": {"Ne and S at 400 eV": 67.22, "Ne_GW and S_h at 900 eV": 71.42}, "error_in_%": {"Ne and S at 400 eV": -22.6, "Ne_GW and S_h at 900 eV": -17.8}}, {"distance_Å": 0.9, "all_electrons_eV": 51.88, "VASP_eV": {"Ne and S at 400 eV": 41.36, "Ne_GW and S_h at 900 eV": 45.6}, "error_in_%": {"Ne and S at 400 eV": -20.3, "Ne_GW and S_h at 900 eV": -12.1}}, {"distance_Å": 1.0, "all_electrons_eV": 31.88, "VASP_eV": {"Ne and S at 400 eV": 26.9, "Ne_GW and S_h at 900 eV": 29.77}, "error_in_%": {"Ne and S at 400 eV": -15.6, "Ne_GW and S_h at 900 eV": -6.6}}, {"distance_Å": 1.1, "all_electrons_eV": 20.11, "VASP_eV": {"Ne and S at 400 eV": 18.17, "Ne_GW and S_h at 900 eV": 19.59}, "error_in_%": {"Ne and S at 400 eV": -9.6, "Ne_GW and S_h at 900 eV": -2.6}}, {"distance_Å": 1.2, "all_electrons_eV": 13.01, "VASP_eV": {"Ne and S at 400 eV": 12.44, "Ne_GW and S_h at 900 eV": 12.95}, "error_in_%": {"Ne and S at 400 eV": -4.4, "Ne_GW and S_h at 900 eV": -0.5}}, {"distance_Å": 1.3, "all_electrons_eV": 8.648, "VASP_eV": {"Ne and S at 400 eV": 8.541, "Ne_GW and S_h at 900 eV": 8.668}, "error_in_%": {"Ne and S at 400 eV": -1.2, "Ne_GW and S_h at 900 eV": 0.2}}, {"distance_Å": 1.4, "all_electrons_eV": 5.921, "VASP_eV": {"Ne and S at 400 eV": 5.915, "Ne_GW and S_h at 900 eV": 5.946}, "error_in_%": {"Ne and S at 400 eV": -0.1, "Ne_GW and S_h at 900 eV": 0.4}}, {"distance_Å": 1.5, "all_electrons_eV": 4.197, "VASP_eV": {"Ne and S at 400 eV": 4.207, "Ne_GW and S_h at 900 eV": 4.22}, "error_in_%": {"Ne and S at 400 eV": 0.2, "Ne_GW and S_h at 900 eV": 0.5}}, {"distance_Å": 1.6, "all_electrons_eV": 3.094, "VASP_eV": {"Ne and S at 400 eV": 3.1, "Ne_GW and S_h at 900 eV": 3.111}, "error_in_%": {"Ne and S at 400 eV": 0.2, "Ne_GW and S_h at 900 eV": 0.6}}, {"distance_Å": 1.8, "all_electrons_eV": 1.837, "VASP_eV": {"Ne and S at 400 eV": 1.835, "Ne_GW and S_h at 900 eV": 1.846}}]}, "run_times": ["a free atom's levels in PySCF, in r²SCAN and then Hartree–Fock, to choose its frozen core, 2 runs (1 atoms): 2 to 3 s each on 16 vCPUs (AMD EPYC).", "all-electron runs of a free atom in PySCF: a search of its configurations in r²SCAN, and then LDA, PBE0, ωB97M-V, Hartree–Fock, MP2 and CCSD(T), 2 runs (1 atoms): 5 to 21 s each on 16 vCPUs (AMD EPYC).", "all-electron runs of the pair at each distance in PySCF: a search of its configurations in r²SCAN, and then LDA, PBE0, ωB97M-V, Hartree–Fock, MP2 and CCSD(T) (2 atoms): 1,032 s on 16 vCPUs (AMD EPYC).", "a search of the pair's configurations, in all-electron Hartree–Fock in PySCF (2 atoms): 48 s on 16 vCPUs (AMD EPYC).", "all-electron r²SCAN single points without spin in PySCF, of the pair and its atoms (2 atoms): 20 s on 16 vCPUs (AMD EPYC)."]}